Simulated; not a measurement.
{"formula": "MoNCl3", "space_group": "P-1", "property": "refractive index and optical absorption", "method": {"name": "r²SCAN+rVV10 by independent particles, moved to HSE06's gap, without excitons, local fields, phonons or spin–orbit coupling", "program": "dft", "known_error": "In our tests on 54 crystals with direct gaps over 1.2 eV, it missed the refractive index measured below the gap by 3% on average, while Abbe numbers were about a quarter too high, and absorption near the edge was often only half the measured."}, "notes": ["Local fields would lower the index and the absorption most for light polarised perpendicular to its layers. In our tests on four layered semiconductors, that index less the one within the layers was 0.2 to 0.6 too high, so a large birefringence may be half the real one, and a small one many times too small or of the wrong sign.", "The onsets share the error of HSE06's gap. We have no test on such crystals, and in our tests on other compounds of early transition metals HSE06 was usually wider than the measured gap, mostly an edge of absorption, by 0.4 to 1.0 eV.", "Coordinates of k are in the reciprocal axes of the conventional cell.", "The remaining notes are on the crystal's structure and ground state.", "The gap of a halide in r²SCAN+rVV10 is typically 25 to 35% too narrow, by our tests."], "structure": {"cell": {"a": 7.739, "b": 8.116, "c": 9.103, "alpha": 98.79, "beta": 107.49, "gamma": 110.38}, "sites": [["Mo", "2i", 0.0167, 0.0608, 0.228], ["Mo", "2i", 0.1339, 0.3611, 0.6324], ["N", "2i", 0.0654, 0.2177, 0.3942], ["N", "2i", 0.0633, 0.1723, 0.692], ["Cl", "2i", 0.0794, 0.2371, 0.0559], ["Cl", "2i", 0.1928, 0.6519, 0.4824], ["Cl", "2i", 0.2261, 0.5831, 0.8602], ["Cl", "2i", 0.3157, 0.037, 0.2959], ["Cl", "2i", 0.324, 0.0464, 0.8838], ["Cl", "2i", 0.451, 0.403, 0.6611]], "relaxed_in": "r²SCAN+rVV10", "starting_structure": "a measured one from the Crystallography Open Database"}, "values": {"refractive_index_at_long_wavelengths": 2.25, "electronic_permittivity": 5.05, "refractive_index_at_589_nm": 2.48, "refractive_index_at_589_nm_by_polarisation": {"at 35° from b": 2.35, "at 43° from c": 2.47, "at 11° from a": 2.62}, "birefringence_at_long_wavelengths": 0.162, "birefringence_at_589_nm": 0.264, "abbe_number": null, "onset_of_direct_absorption_at_1_per_μm_eV": 2.72, "onset_above_band_gap_eV": 0.03, "onset_of_direct_absorption_at_10_per_μm_eV": 2.81, "direct_absorption_at_589_nm_per_μm": 0, "efficiency_of_an_ideal_solar_cell_0.5_μm_thick_by_direct_absorption_percent": 8.4}, "ground_state": {"method": "r²SCAN+rVV10", "program": "dft", "energy_above_hull_meV_per_atom": 123, "magnetic_order": "none"}, "notes_on_the_results": {"notes": ["Every transition is moved up by 0.82 eV, which makes the least direct gap 2.71 eV, as in HSE06. The band gap in HSE06 is 2.69 eV, and without phonons nothing is absorbed between the two.", "The transition across r²SCAN+rVV10's least direct gap, at the zone-boundary point k = (0.5, 0, 0), is weak: its Kane energy 2|p|²/m is 0.08 eV, as a mean over polarisations. The first transition at that point whose mean Kane energy is 1 eV or more lies 2.27 eV higher. But absorption is strong just above that gap, so the transition across the least direct gap doesn't describe the edge.", "The polarisations' onsets lie close together: their spread, from where one reaches 1 per μm to where all do, is 0.02 eV.", "Up to 10 eV, the mean ε₂, smoothed, has peaks of 7.0 at 3.3 eV, 4.6 at 5.8 eV and 4.2 at 7.4 eV.", "The mean index rises by 0.3234 from 656 to 486 nm, for an Abbe number of 4.6, which doesn't count, since the crystal absorbs at or near those wavelengths.", "Sunlight (AM1.5G) offers 4.1 mA/cm² above the band gap of 2.69 eV, of which a film 500 nm thick on a mirror, with no reflection at its front, absorbs 3.8. With only the radiative loss of a perfect absorber with that gap, a film's efficiency would be 8.4%."]}, "run_times": {"this_property": ["HSE06 single point with band energies (20 atoms, 3×3×3 k-mesh, bands at 11 k-points): 31 s on 32 vCPUs (AMD EPYC).", "r²SCAN+rVV10 single point with independent-particle optics, 2 runs (20 atoms, 36 k-points): 24 s (1 k-point for the optics, 55 empty bands) and 3.4 min (110 empty bands) on 16 vCPUs (AMD EPYC).", "Together these used 77 vCPU-minutes."]}}